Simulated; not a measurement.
{"material": "amorphous Al₇₃Si₁₆Ti₁₁ oxide", "nominal_atomic_percent": {"Al": 27.7, "O": 62.05, "Si": 6.07, "Ti": 4.17}, "how_its_cells_were_made": "The learned potential PET-MAD-S 1.6 cooled 6 melts of about 101 atoms (starting temperature 3000 to 3300 K) at 65 to 73 K/ps, with its pressure corrected to DFT's, to 45% of their starting temperature, and then to 300 K in a few ps. VASP, in r²SCAN+rVV10 without spin, then relaxed each glass's atoms and volume at 0 K. Springs kept the hot anions from pairing. So fast a quench leaves more disorder than a real glass has, and the composition may really crystallise or unmix.", "cell": "Number 1 of 6. One cell's values scatter about the glass's.", "atoms_in_the_cell": {"Al": 28, "O": 62, "Si": 6, "Ti": 4}, "structure": {"method": "A learned potential's quench, last relaxed in r²SCAN+rVV10 by our DFT code.", "cubic_cell_side_angstrom": 10.341, "positions_angstrom": {"Al": [[9.51, 8.47, 8.31], [9.6, 4.19, 7.71], [6.72, 7.97, 6.6], [0.5, 1.23, 8.61], [6.83, 1.91, 0.17], [6.1, 6.93, 0.73], [3.38, 7.45, 6.78], [7.31, 2.86, 3.27], [7.52, 10.29, 4.45], [0.23, 3.24, 3.34], [3.81, 8.46, 9.68], [4.97, 5.35, 6.64], [7.6, 9.61, 1.73], [1.02, 7.96, 0.62], [0.5, 10.02, 2.5], [8.49, 7.36, 4.05], [3.04, 0.01, 7.4], [8.22, 4.91, 1.94], [6.7, 3.26, 7.31], [8.96, 2.07, 5.87], [3.51, 7.63, 2.22], [2.67, 4.5, 8.72], [2.98, 3.51, 1.31], [6.66, 9.03, 9.46], [0.62, 6.52, 5.98], [5.12, 5.16, 3.12], [4.32, 2.41, 5.27], [2.8, 5.19, 4.27]], "O": [[1.59, 0.76, 6.64], [1.2, 3.68, 1.46], [0.14, 2.5, 4.99], [6.65, 4.45, 2.71], [10.05, 10.13, 7.98], [3.48, 5.71, 7.69], [8.14, 8.97, 3.46], [3.55, 1.02, 4.22], [6.45, 9.68, 5.8], [0.18, 1.6, 2.5], [2.84, 3.47, 5.13], [7.08, 3.16, 9.24], [2.82, 7.68, 0.57], [2.43, 3.07, 7.71], [6.35, 0.12, 2.81], [8.0, 2.14, 1.53], [8.79, 6.4, 2.62], [7.1, 0.19, 0.0], [1.02, 4.8, 3.83], [8.26, 3.62, 6.55], [10.06, 1.72, 10.11], [9.14, 0.12, 5.6], [0.88, 4.59, 9.2], [1.49, 9.98, 0.98], [4.41, 1.04, 6.67], [6.99, 1.5, 7.15], [3.49, 4.2, 10.18], [3.15, 9.17, 5.79], [3.62, 9.18, 3.04], [9.2, 4.35, 0.62], [4.59, 5.48, 4.76], [8.9, 3.77, 3.19], [3.01, 8.66, 8.13], [6.25, 5.03, 7.95], [5.07, 6.73, 2.14], [2.31, 6.55, 5.65], [5.45, 2.17, 1.21], [5.49, 2.41, 3.83], [3.03, 1.7, 1.42], [0.45, 4.87, 6.59], [0.15, 7.98, 6.88], [2.46, 6.64, 3.15], [5.35, 7.68, 9.69], [6.91, 5.45, 0.34], [8.68, 5.32, 8.63], [5.56, 9.78, 8.23], [10.23, 8.03, 9.73], [4.05, 9.99, 0.2], [5.24, 3.52, 6.35], [1.26, 9.92, 4.18], [10.18, 7.14, 4.55], [5.15, 7.23, 6.66], [7.6, 7.06, 5.46], [0.52, 8.24, 2.31], [10.15, 2.46, 7.51], [3.64, 4.3, 2.72], [7.25, 8.21, 0.77], [2.25, 0.81, 9.1], [7.72, 8.35, 8.11], [0.74, 6.14, 1.03], [9.25, 10.21, 1.55], [7.82, 1.7, 4.48]], "Si": [[9.49, 1.48, 1.22], [7.27, 4.85, 9.22], [0.41, 4.67, 0.4], [2.7, 0.52, 0.34], [5.88, 0.37, 6.99], [2.91, 9.86, 4.33]], "Ti": [[0.56, 6.47, 2.93], [0.35, 9.8, 6.14], [4.85, 1.19, 2.56], [1.42, 3.17, 6.26]]}}, "density": {"method": "The volume that VASP's r²SCAN+rVV10 gave after the learned potential's quench.", "known_error": "It was 4% from the measured density (root mean square) in 45 oxide glasses and dense films.", "g_per_cm3": 3.16}, "thermal_conductivity": {"method": "Calculated by the harmonic theory of Allen and Feldman, in r²SCAN+rVV10 without spin, by our plane-wave PAW DFT code. That relaxed the cell's atoms again at its volume, to 0.003 eV/Å, and found its force constants by perturbation theory, at 500 eV and Γ. They were interpolated to 4×4×4 wavevectors, with the long-ranged forces of the Born charges. A mode's diffusivity sums its couplings to the others by the heat flux, and we gave that sum's delta function a Gaussian's standard deviation of 1.5 meV, which is four spacings of the lower half of the modes. The modes have Bose–Einstein statistics, and the structure is frozen at every temperature. Anharmonicity, the long free paths of sound waves, any electrons' heat and a film's interfaces are left out.", "known_error": "It usually reads low, and it failed its check on films. For about 55 bulk oxide glasses at room temperature, it gave a median 0.8 of the measured value, and 0.65 to 1.1 for eight in ten. About a quarter of those were measured as diffusivities, which we multiplied by our own heat capacities. For 19 oxide and nitride films the median was 0.8 too, but that range was 0.5 to 1.6, and it predicted the changes between one laboratory's films no better than assuming none. In–Zn and In–Ga–Zn oxides read 0.45 to 0.75, and no oxide of Hf or Zr could be checked. Other temperatures are nearly unchecked, and the cold values can be much lower still, as Si₃N₄'s was at 100 K.", "at_300_k_w_per_m_k": 1.29, "along_x_y_and_z_at_300_k_w_per_m_k": [1.25, 1.24, 1.39], "by_temperature_w_per_m_k": {"100 K": 0.507, "150 K": 0.792, "200 K": 1.01, "250 K": 1.17, "300 K": 1.29, "400 K": 1.45, "500 K": 1.54, "600 K": 1.59}}, "dielectric_response": {"method": "Perturbation theory in r²SCAN+rVV10 by our DFT code, on a shifted 2×2×2 mesh, with the ions' part from the harmonic modes at Γ. One soft mode can dominate that part in a cell.", "known_error": "These weren't themselves checked against measurements. In 356 oxide cells both constants were a median 2% above those of a method in VASP, whose static constant erred by about 25% against measured oxides. That one was 1.6 to 1.8 times too high for five of nine films with much La or Zr, and only 0.4 to 0.6 of the four highest measured constants, those of Nb₂O₅, SrTa₂O₆, LaLuO₃ and a bismuth borate.", "electronic_dielectric_constant": 3.0, "static_dielectric_constant": 10.2, "mean_born_charges_e": {"Al": 2.85, "O": -1.87, "Si": 3.19, "Ti": 4.16}}, "run_times": ["r²SCAN+rVV10 relaxation, perturbation theory with a field and Allen–Feldman sums in our DFT code (100 atoms): 479 s on 16 vCPUs (AMD EPYC)."]}